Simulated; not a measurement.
{"material": "amorphous SiO₂/largely crystalline HfO₂ with an oxide layer of 75% Ge and 25% Ca", "family": "dipole layers between amorphous silica and largely crystalline hafnia", "design": {"dopant": "Ge", "codopant": "Ca", "share": 25}, "added_cations_1e14_per_cm2": {"Ca": 1.81, "Ge": 5.44}, "method": "Learned potentials made this structure. NEP89 quenched the two films, and PET-MAD relaxed them, and then, with every mass set to 25 u, melted the middle of the stack at 5000 K, held it at 3200 K for 4.5 ps, cooled it to 1400 K in 9 ps and then to 100 K, and relaxed it. r²SCAN at 500 eV (PAW, Γ point, dipole correction) then relaxed it for up to 12 steps, towards 0.12 eV/Å. Atoms tagged 0 stayed where the potentials put them, and those tagged 2 moved as one body. The undoped stacks' and crystalline oxides' values were calculated beforehand in the DFT code, with the same PAW files. A threshold shift is the vacuum step of a blank, which is the same stack with a layer of HfO₂, less this stack's.", "check_against_measurements": "This method missed its check: for six elements, differences between mean shifts were 0.32 V off, where 0.25 was allowed and predicting no change gives 0.44. That supports a large change's direction, and not its size. The other quantities are unchecked. No measured shift was compared for Ca. No measured shift was compared for Ge.", "limits": "There is no silicon channel, gate metal or fixed charge, and the layer was put at the interface by hand. The potentials have no explicit long-range electrostatics. PET-MAD's energies favour large dipoles more than r²SCAN's do, so it probably exaggerates differences between layers. The slab's free faces can set its gap. The melt's height is fixed by an assumed volume for each oxide, which the added thickness mostly repeats.", "note": "This is one small glass. Its step scatters from glass to glass by 0.6 to 1.2 V, depending on the layer, so only the mean of many is a prediction. A state's shares are as the DFT code divides it among the atoms, and another division would give other shares.", "zero_of_the_shifts": "The blank only adds HfO₂ to HfO₂, which should shift nothing, yet its vacuum step lies 0.26 ± 0.05 V from that of the stack with no layer, for an unknown cause. So the zero of these shifts is unsure by about that much, and those from the blank were mostly more negative than the measured ones. This layer's mean shift is negative from the blank and positive from the stack with no layer, so the calculation doesn't show which way it moves a threshold.", "threshold_shift_of_all_cells_V": {"mean": -0.26, "standard_error": 0.087, "cells": 128, "mean_from_the_stack_with_no_layer": 0.005}, "r2SCAN": {"vacuum_step_hafnia_less_silica_eV": -1.701, "slab_gap_eV": 4.259, "highest_filled_state_shares": {"Si": 0.0, "O": 0.95, "Hf": 0.04, "Ge": 0.0, "Ca": 0.0}, "lowest_empty_state_shares": {"Si": 0.02, "O": 0.58, "Hf": 0.11, "Ge": 0.28, "Ca": 0.01}, "threshold_shift_V": -0.083, "largest_force_left_eV_per_angstrom": 0.111, "dopants": {"Ca": {"effective_coordination_number": 6.6, "oxygen_bond_angstrom": 2.4, "share_of_its_oxygens_on_Si": 0.07, "share_of_its_oxygens_on_Hf": 0.87}, "Ge": {"effective_coordination_number": 4.25, "oxygen_bond_angstrom": 1.779, "share_of_its_oxygens_on_Si": 0.29, "share_of_its_oxygens_on_Hf": 0.52}}, "Si_O_Si_bridges": 44, "oxygens_on_one_Si": 8, "O_O_bonds": 0}, "structure_from_the_learned_potentials": {"cell_angstrom": [10.5, 10.5, 29.0], "elements": "Si Si Si O O Si O Si O O O O O Si O Si O Si O O O Si O O Si O O O O O Si Si Si O Si Si O Si O O O O Si O Si O O O O O Si Si O O O Si Si O O O Si O O Si O O O O O O O O O O Hf O Hf Hf Hf O O Hf O O O O O O Hf Hf O Hf Hf O O Hf Hf O O Hf Hf Hf O O O Hf O Hf O Hf Hf O O O O O Hf O O Hf O O O O O O O O O O Hf O O O O O Hf O O Hf O O O Hf O Ge O O O O O Ca Ge Ge O O Ge Ge Ge O O O O Ca O O", "tags": "0111111110000101010111011111001000110011111001111100000000010000100101112111222211211221122121221212212121112212111211221111212112112221212222211111111111111111111111", "positions_angstrom": [[6.223, 4.49, 6.538], [6.175, 4.534, 9.642], [8.326, 2.529, 10.673], [4.322, 2.901, 12.295], [10.42, 9.064, 11.246], [1.174, 5.512, 10.974], [0.896, 4.914, 9.491], [1.399, 9.637, 14.896], [1.514, 7.071, 10.703], [4.187, 0.811, 5.887], [7.568, 8.087, 5.989], [6.368, 3.982, 8.066], [7.666, 4.291, 5.79], [4.402, 6.871, 13.706], [9.73, 7.758, 7.47], [4.89, 1.397, 12.029], [4.166, 2.169, 8.082], [7.97, 1.001, 13.063], [9.373, 4.705, 7.725], [9.961, 5.706, 14.878], [3.964, 0.288, 12.763], [3.072, 9.48, 12.467], [4.89, 8.663, 6.343], [2.737, 9.104, 15.645], [9.03, 8.628, 11.958], [6.563, 6.074, 10.044], [8.313, 7.663, 10.829], [6.482, 9.215, 10.4], [3.679, 10.112, 8.181], [10.27, 10.38, 7.198], [7.235, 10.311, 9.406], [9.988, 9.17, 8.212], [6.169, 7.696, 6.798], [6.127, 0.39, 8.363], [6.942, 7.658, 9.944], [4.016, 4.403, 11.735], [9.416, 6.224, 5.441], [9.2, 7.764, 5.936], [9.573, 3.144, 9.884], [10.369, 5.316, 11.938], [4.86, 8.006, 16.756], [2.424, 4.712, 11.615], [1.247, 8.644, 10.407], [8.571, 9.499, 8.889], [10.389, 3.931, 8.737], [4.596, 5.547, 12.757], [7.871, 1.105, 10.089], [7.089, 3.561, 10.556], [3.854, 8.103, 12.796], [1.048, 0.666, 15.393], [9.216, 4.729, 6.094], [3.746, 9.859, 6.561], [6.428, 7.874, 8.422], [5.076, 3.48, 5.933], [2.205, 9.547, 6.02], [0.645, 10.102, 5.865], [0.906, 2.618, 6.195], [0.977, 9.071, 8.832], [0.717, 1.18, 5.393], [4.657, 4.446, 10.231], [3.995, 2.358, 6.461], [5.842, 6.102, 6.5], [2.51, 2.918, 6.069], [4.596, 0.791, 8.844], [4.696, 1.076, 10.43], [0.59, 2.769, 7.815], [10.373, 3.712, 5.518], [2.552, 9.445, 10.925], [10.183, 8.895, 5.17], [7.238, 5.915, 16.087], [6.379, 1.191, 12.66], [3.244, 2.525, 15.494], [9.777, 4.625, 22.008], [7.586, 1.069, 17.4], [9.081, 1.955, 16.396], [3.232, 6.283, 17.979], [1.028, 0.49, 22.301], [6.277, 8.398, 23.398], [2.773, 3.152, 23.4], [6.277, 9.872, 22.009], [3.278, 3.605, 18.709], [9.866, 1.96, 19.723], [6.277, 1.9, 21.816], [0.966, 8.52, 20.073], [4.436, 6.056, 20.257], [4.525, 1.855, 23.773], [1.027, 1.86, 23.773], [4.304, 8.645, 19.933], [6.294, 1.593, 19.132], [9.777, 3.154, 23.401], [2.778, 9.875, 22.015], [9.823, 7.17, 19.697], [6.274, 3.15, 23.4], [5.889, 7.316, 14.27], [1.027, 7.108, 23.774], [9.78, 8.403, 23.402], [6.107, 7.876, 19.833], [2.777, 1.902, 21.815], [6.268, 9.763, 18.732], [4.527, 0.488, 22.3], [4.525, 5.736, 22.294], [8.177, 9.731, 18.122], [6.28, 7.148, 21.811], [4.961, 4.569, 16.64], [8.023, 1.855, 23.772], [0.989, 9.799, 18.566], [5.985, 3.222, 14.723], [2.65, 2.069, 19.72], [8.028, 7.105, 23.767], [1.026, 5.741, 22.298], [7.892, 4.921, 18.284], [1.023, 4.302, 23.827], [6.336, 6.387, 18.477], [8.961, 3.215, 18.544], [8.132, 8.433, 19.764], [4.525, 4.296, 23.822], [9.946, 7.22, 16.166], [1.056, 6.006, 20.059], [9.783, 1.904, 21.817], [2.778, 8.4, 23.4], [7.728, 8.446, 16.507], [4.504, 1.087, 19.973], [9.97, 8.552, 17.988], [8.045, 0.855, 20.062], [8.025, 4.298, 23.823], [9.566, 6.022, 17.899], [9.779, 9.875, 22.014], [8.313, 5.723, 20.129], [6.315, 3.629, 19.003], [6.276, 4.622, 22.008], [2.754, 7.385, 19.733], [1.294, 6.777, 16.567], [4.528, 7.103, 23.767], [2.776, 7.152, 21.814], [9.788, 7.154, 21.814], [1.058, 0.635, 20.15], [8.026, 5.737, 22.296], [7.859, 4.877, 13.394], [2.774, 4.624, 22.012], [8.027, 0.486, 22.3], [4.529, 9.545, 23.825], [8.025, 9.547, 23.826], [1.029, 9.55, 23.83], [4.717, 4.956, 18.572], [2.318, 0.978, 17.872], [1.882, 1.864, 16.347], [0.058, 8.856, 15.26], [3.428, 6.533, 14.953], [8.442, 1.273, 14.612], [2.515, 8.646, 18.034], [9.949, 0.64, 18.021], [4.291, 10.034, 17.697], [2.987, 7.429, 16.463], [6.331, 7.469, 15.973], [9.144, 7.576, 13.194], [8.372, 9.983, 12.57], [7.217, 4.466, 14.974], [4.866, 2.93, 16.089], [9.361, 5.831, 13.268], [8.189, 3.726, 16.256], [1.706, 9.622, 13.323], [0.944, 3.155, 19.737], [5.129, 1.7, 17.309], [1.188, 4.766, 18.042], [0.531, 2.914, 16.633], [8.734, 2.172, 12.203]]}, "structure_after_r2SCAN": {"cell_angstrom": [10.5, 10.5, 29.0], "elements": "Si Si Si O O Si O Si O O O O O Si O Si O Si O O O Si O O Si O O O O O Si Si Si O Si Si O Si O O O O Si O Si O O O O O Si Si O O O Si Si O O O Si O O Si O O O O O O O O O O Hf O Hf Hf Hf O O Hf O O O O O O Hf Hf O Hf Hf O O Hf Hf O O Hf Hf Hf O O O Hf O Hf O Hf Hf O O O O O Hf O O Hf O O O O O O O O O O Hf O O O O O Hf O O Hf O O O Hf O Ge O O O O O Ca Ge Ge O O Ge Ge Ge O O O O Ca O O", "tags": "0111111110000101010111011111001000110011111001111100000000010000100101112111222211211221122121221212212121112212111211221111212112112221212222211111111111111111111111", "positions_angstrom": [[6.223, 4.49, 6.538], [6.173, 4.516, 9.632], [8.334, 2.52, 10.654], [4.326, 2.805, 12.288], [10.465, 8.941, 11.219], [1.254, 5.477, 10.899], [0.954, 4.898, 9.422], [1.479, 9.506, 14.757], [1.632, 7.026, 10.637], [4.187, 0.811, 5.887], [7.568, 8.087, 5.989], [6.368, 3.982, 8.066], [7.666, 4.291, 5.79], [4.502, 6.771, 13.547], [9.73, 7.758, 7.47], [4.908, 1.308, 12.019], [4.166, 2.169, 8.082], [8.002, 0.908, 12.989], [9.373, 4.705, 7.725], [10.069, 5.564, 14.72], [3.998, 0.178, 12.747], [3.157, 9.358, 12.356], [4.89, 8.663, 6.343], [2.818, 8.993, 15.52], [9.06, 8.537, 11.907], [6.472, 6.072, 10.056], [8.316, 7.599, 10.776], [6.488, 9.196, 10.406], [3.679, 10.112, 8.181], [10.27, 10.38, 7.198], [7.231, 10.298, 9.403], [9.988, 9.17, 8.212], [6.169, 7.696, 6.798], [6.127, 0.39, 8.363], [6.918, 7.637, 9.94], [4.043, 4.292, 11.682], [9.416, 6.224, 5.441], [9.2, 7.764, 5.936], [9.595, 3.144, 9.893], [10.418, 5.299, 11.808], [4.96, 7.863, 16.596], [2.46, 4.645, 11.578], [1.298, 8.59, 10.364], [8.571, 9.499, 8.889], [10.389, 3.931, 8.737], [4.7, 5.428, 12.65], [7.861, 1.107, 10.064], [7.119, 3.574, 10.548], [3.97, 7.986, 12.61], [1.164, 0.565, 15.16], [9.216, 4.729, 6.094], [3.746, 9.859, 6.561], [6.428, 7.874, 8.422], [5.076, 3.48, 5.933], [2.205, 9.547, 6.02], [0.645, 10.102, 5.865], [0.906, 2.618, 6.195], [0.977, 9.071, 8.832], [0.717, 1.18, 5.393], [4.653, 4.314, 10.174], [3.995, 2.358, 6.461], [5.842, 6.102, 6.5], [2.51, 2.918, 6.069], [4.596, 0.791, 8.844], [4.693, 1.029, 10.427], [0.59, 2.769, 7.815], [10.373, 3.712, 5.518], [2.619, 9.4, 10.827], [10.183, 8.895, 5.17], [7.32, 5.787, 15.889], [6.404, 1.077, 12.613], [3.345, 2.392, 15.302], [9.87, 4.457, 21.804], [7.685, 0.932, 17.248], [9.181, 1.846, 16.268], [3.333, 6.132, 17.78], [1.122, 0.322, 22.097], [6.37, 8.231, 23.194], [2.866, 2.984, 23.196], [6.37, 9.704, 21.805], [3.371, 3.438, 18.501], [9.97, 1.799, 19.53], [6.37, 1.732, 21.611], [1.055, 8.366, 19.888], [4.514, 5.873, 20.056], [4.618, 1.687, 23.569], [1.12, 1.692, 23.569], [4.41, 8.476, 19.778], [6.39, 1.439, 18.946], [9.87, 2.986, 23.196], [2.872, 9.707, 21.81], [9.913, 7.016, 19.504], [6.367, 2.983, 23.196], [5.981, 7.248, 14.096], [1.12, 6.94, 23.57], [9.873, 8.235, 23.198], [6.208, 7.716, 19.629], [2.87, 1.735, 21.611], [6.36, 9.612, 18.541], [4.62, 0.32, 22.096], [4.618, 5.569, 22.09], [8.265, 9.588, 17.94], [6.373, 6.981, 21.607], [5.065, 4.42, 16.438], [8.116, 1.688, 23.567], [1.083, 9.631, 18.369], [6.091, 3.066, 14.537], [2.747, 1.902, 19.513], [8.121, 6.938, 23.563], [1.119, 5.574, 22.093], [7.984, 4.77, 18.081], [1.116, 4.134, 23.623], [6.425, 6.223, 18.278], [9.071, 3.06, 18.345], [8.222, 8.283, 19.583], [4.619, 4.129, 23.617], [10.026, 7.09, 15.989], [1.148, 5.852, 19.857], [9.876, 1.737, 21.613], [2.871, 8.233, 23.196], [7.821, 8.302, 16.336], [4.59, 0.927, 19.773], [10.055, 8.401, 17.82], [8.147, 0.701, 19.873], [8.118, 4.13, 23.619], [9.653, 5.878, 17.709], [9.872, 9.707, 21.809], [8.4, 5.563, 19.933], [6.413, 3.474, 18.801], [6.369, 4.454, 21.804], [2.854, 7.232, 19.545], [1.372, 6.668, 16.396], [4.622, 6.936, 23.563], [2.869, 6.984, 21.609], [9.881, 6.986, 21.61], [1.161, 0.471, 19.951], [8.119, 5.569, 22.092], [7.926, 4.776, 13.239], [2.867, 4.457, 21.808], [8.12, 0.319, 22.096], [4.622, 9.377, 23.621], [8.119, 9.379, 23.622], [1.122, 9.383, 23.626], [4.808, 4.789, 18.371], [2.413, 0.826, 17.664], [1.985, 1.73, 16.151], [0.124, 8.773, 15.164], [3.519, 6.433, 14.784], [8.5, 1.136, 14.528], [2.635, 8.503, 17.878], [10.054, 0.492, 17.833], [4.392, 9.892, 17.479], [3.076, 7.3, 16.301], [6.423, 7.341, 15.795], [9.152, 7.483, 13.149], [8.42, 9.905, 12.488], [7.285, 4.332, 14.803], [4.965, 2.779, 15.893], [9.412, 5.74, 13.142], [8.266, 3.599, 16.083], [1.774, 9.378, 13.192], [1.046, 2.99, 19.554], [5.23, 1.555, 17.116], [1.283, 4.615, 17.862], [0.642, 2.779, 16.47], [8.741, 2.122, 12.173]]}, "run_times": ["melt and quench of 2 cells with the learned potential PET-MAD, 64 runs (166 atoms): 2,285 to 4,811 s each on 4 vCPUs (AMD EPYC, Intel Xeon).", "r²SCAN relaxation, 128 runs (166 atoms): 95 to 694 s each on 16 vCPUs (AMD EPYC, Intel Xeon).", "HSE06 single point, 4 runs (166 atoms): 393 to 558 s each on 16 vCPUs (AMD EPYC)."]}